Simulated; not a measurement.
{"formula": "TbAuGe", "space_group": "P6_3mc", "property": "Mössbauer parameters", "of": {"nucleus": "197Au"}, "method": {"name": "r²SCAN", "program": "our DFT code", "known_error": "Those of linear gold(I) were 11 to 38% too small, and those of square-planar gold(III) up to 1.9 mm/s off, most of all where the measured one is near zero."}, "notes": ["Spin–orbit coupling is left out, which can move the gradients at and beside Au. In our tests it moved some heavy elements' by next to nothing, and Bi's in Bi₂Se₃ by over half.", "The line was fitted to shifts from −1.47 to +2.45 mm/s, so one outside that range may be further off.", "The remaining notes are on the crystal's structure and ground state.", "Tb is calculated as trivalent, with its 4f electrons held in the core, so their moment and levels are left out. Its PAW file is pslibrary's, regenerated with an added f projector that was set by agreement with VASP.", "The ground state's values with spin–orbit coupling are our DFT code's without it, plus the changes that VASP finds in r²SCAN, since our DFT code can't add it with our PAW files that hold 4f electrons in the core."], "structure": {"cell": {"a": 4.429, "c": 7.402}, "sites": [["Tb", "2a", 0, 0, 0], ["Au", "2b", "1/3", "2/3", 0.215], ["Ge", "2b", "1/3", "2/3", 0.791]], "relaxed_in": "r²SCAN", "starting_structure": "a calculated one from the Materials Project"}, "values": {"sites": {"Au": {"isomer_shift_mm_per_s": null, "quadrupole_splitting_mm_per_s": 2.24, "Vzz_1e21_V_per_m2": 21.2, "asymmetry": 0, "Vzz_axis": "along c"}}}, "ground_state": {"method": "r²SCAN", "program": "our DFT code", "energy_above_hull_meV_per_atom": 0, "magnetic_order_without_4f_moments": "none"}, "notes_on_the_results": {"notes": ["The parameters are for atoms at rest. Velocities are for the γ ray of 77.3 keV. The splitting has the sign of eQVzz, for the ground level's tabulated quadrupole moment Q of +547 mb (Stone, IAEA, INDC(NDS)-0833, 2021).", "At Au the isomer shift comes out as +3.46 mm/s.", "By Löwdin's projections in our DFT code, Au's d orbitals hold 9.55 electrons, and dxy + dx²−y² − (dxz + dyz)/2 − dz² is −0.07, with z along the axis of Vzz. These counts move charge from anions to cations, so they compare only between sites with like neighbours, and to about 0.03 electron. A positive imbalance makes Vzz more positive, but uneven p orbitals, which aren't counted, often outweigh it.", "The isomer shift is against a source in Pt, from the density at the nucleus by a straight line that is fitted to the measured shifts of 12 sites. It misses those by nearly a fifth of their range, so the shift isn't given as a value. Any hyperfine field from the 4f moments of Tb is left out."]}, "run_times": {"this_property": ["Our DFT code, r²SCAN single point with electric field gradients (6 atoms, 3,971 k-points): 2.0 min on 4 vCPUs (Intel Xeon).", "Our DFT code, r²SCAN single point with electric field gradients on a coarser k-mesh as a check (6 atoms, 1,764 k-points): 23 s on 4 vCPUs (Intel Xeon).", "Our DFT code, r²SCAN single point (6 atoms, 847 k-points): 19 s on 4 vCPUs (AMD EPYC).", "Together these used 11 vCPU-minutes."]}}